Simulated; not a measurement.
{"subject": "β-Ga₂O₃ with Pb on 1.67% of the Ga sites (6.3×10²⁰ cm⁻³)", "series": ["Dopants on 1.67% of the Ga sites of β-Ga₂O₃ (6.3×10²⁰ cm⁻³)", "Pb on Ga in β-Ga₂O₃"], "host": {"name": "β-Ga₂O₃", "space_group": "C2/m", "conventional_vectors_ang": {"a": [12.256, 0.0, 0.005], "b": [0.0, 3.04, 0.0], "c": [-1.389, 0.0, 5.641]}, "about": "Its lattice was relaxed beforehand in our DFT code, with r²SCAN.", "conduction_edge_at": "Γ", "valence_edge_at": "a point 0.70 Å⁻¹ from Γ"}, "cell": {"about": "One neutral dopant in a periodic cell with the undoped lattice, so the dopants form an ordered array, all of them substitutional, with no pairs, clusters or compensating defects. It doesn't show whether so much can be dissolved, or how much of it would be active in a real sample. In particular, one neutral dopant can't form a negative DX centre by taking another's electron.", "formula": "Ga59O90Pb", "nearest_dopants_apart_ang": 12.1, "vectors_ang": [[7.517, 7.599, -5.638], [7.517, -7.599, -5.638], [-10.868, 0.0, -5.646]]}, "structure": {"method": "r²SCAN in VASP 6.6.1 (our patched build), on a k-mesh of 3×3×3, through Γ, with our own optimiser. PBEsol first relaxed 12 starts with no symmetry in a cell of 60 atoms: the dopant on each of the 2 distinct sites, and on the best one or two, with its neighbours moved out or in, with a bond broken in either of two ways, and shaken. r²SCAN then relaxed the lowest few there, each with the symmetry that it nearly had, and the best once more with no symmetry and a bond stretched. The lowest, and up to three others that might be lower at this concentration, were then relaxed in this cell. A form with less symmetry is taken only if it's lower by about 0.03 eV. In r²SCAN, a dopant whose valence differs from the replaced atom's began with a moment, and unless one is given lost it, or was lower without it. A hybrid's own relaxation, which wasn't run, might trap a carrier that this leaves free.", "site": "Ga 4i, beside 6 O", "point_group": "m", "keeps_the_site's_symmetry": true, "dopant's_move_ang": 0.19, "bonds_ang": ["O 2.193", "O 2.212", "O 2.212", "O 2.297", "O 2.349", "O 2.349"], "moment_bohr_magnetons": 1.0, "the_replaced_atom's_bonds_ang": ["O 1.938", "O 1.945", "O 1.945", "O 2.012", "O 2.073", "O 2.073"], "atoms_near_the_dopant_ang": ["Pb 0.000 0.000 0.000", "O 2.185 0.000 0.176", "O -0.527 1.828 1.128", "O -0.527 -1.828 1.128", "O -2.083 0.000 -0.968", "O 0.114 -1.675 -1.643", "O 0.114 1.675 -1.643", "O 1.073 0.000 2.925", "Ga -0.018 3.129 -0.206", "Ga -0.018 -3.129 -0.206", "Ga 0.103 1.579 2.835", "Ga 0.103 -1.579 2.835", "Ga -1.775 -1.540 -2.303", "Ga -1.775 1.540 -2.303", "Ga -3.332 0.000 0.421", "Ga 3.024 -1.583 0.471", "Ga 3.024 1.583 0.471", "O -2.763 0.000 2.178", "O 2.450 0.000 -2.583", "O 1.905 3.031 0.175", "O 1.905 -3.031 0.175", "Ga 1.480 -1.536 -2.901", "Ga 1.480 1.536 -2.901", "O -1.367 0.000 -3.435", "O -1.937 3.074 -0.893", "O -1.937 -3.074 -0.893"], "other_forms": [{"energy_over_it_eV": 0.19, "site": "Ga 4i, beside 4 O", "point_group": "m", "keeps_the_site's_symmetry": true, "dopant's_move_ang": 0.03, "bonds_ang": ["O 2.119", "O 2.127", "O 2.127", "O 2.152"], "moment_bohr_magnetons": 1.0}], "notes": ["Another site or form lies close, and the other methods might prefer it."]}, "lattice_strain": {"method": "r²SCAN in VASP 6.6.1 (our patched build): the doped cell's stress, less the undoped cell's and corrected for the plane waves' cutoff and the forces left on its atoms, over the host's stiffness. This is the strain that would free the cell, to first order, averaged over the dopant's orientations. It includes the free carriers' own effect. The bands below are at the undoped lattice, and the gap's further change is the undoped host's under this strain, in r²SCAN.", "known_error": "Against measured lattices, for 17 dopants in Si, Ge, diamond, GaAs, GaSb and two oxides, the median error in the strain over the dopants' density was 0.25 Å³, or 9%, with every sign right, which passed our check. In those oxides, Nb's in SrTiO₃ was 1% too large, and Sn's in In₂O₃ 37% too small. It has no layered host.", "mean_linear_strain_percent": 0.326, "by_axis_percent": {"along a": 0.37, "along b": 0.405, "normal to a and b": 0.203}, "linear_strain_over_the_dopants'_density_ang3": 5.14, "gap's_further_change_eV": -0.077}, "bands": {"method": "Each method is a self-consistent run in VASP 6.6.1 (our patched build) on the structure above, with a Gaussian smearing of 0.08 eV and no spin–orbit coupling. Our own script unfolds its orbitals by projecting them on the host's Bloch states. A doped cell's band edge is where most of the weight of the host's edge state has gone, so the dopant's own states may lie in the gap beyond it. Where the dopant splits degenerate states, an edge or valley is the mean of those that fold onto one k-point of the cell. Changes are from the same cell with no dopant, and an edge's own shift is against the mean potential at the cores of the host's atoms beyond the dopant's neighbours. A share on an atom is that of the weight within all the atoms' spheres. Carriers count as free where over half of their orbital (or 35%, if that gives a whole number of them) lies on the host's few states nearest the edge, or nearly all on its nearest dozen, and the edge itself holds some. Two filled orbitals that share one such state evenly count as one. The plane waves reach 430 eV, with the PAW files Ga_d_GW, O_GW and Pb_d_GW. Levels are from the doped cell's valence edge, and their ranges are over the k-points that were run. The dopant's own are the states with over a quarter of their weight on it, within the energies that were looked at. For these levels, an edge that isn't well defined is taken as the undoped cell's, aligned by the potential at the cores, or, in a cell with no free carriers or partly filled band, as its lowest empty level, if that is higher.", "known_error": "Which of a dopant's carriers are bound, and its own levels, weren't checked against measurements, and one dopant in a cell can't be a mixture of charge states. Mo on 6.25% of In₂O₃'s In sites has no free electrons here in HSE06, though measured Mo-doped films have 2 to 5×10²⁰ cm⁻³. In our tests on F in ZnO and Al in Si, a cutoff of 620 eV with finer grids moved the meta-GGAs' change of gap, Fermi level and mass by at most 1%. For Al in 54 atoms of Si, a finer k-mesh moved HSE06's by 3%, 1% and under 1%. The array's shape matters. For 147 dopants in two shapes of cell, scaled to one concentration, r²SCAN's change of gap differed by a median of 0.012 eV (28% of it), and for one in ten by over 0.04 eV, or more than its own size. ", "r²SCAN, a meta-GGA": {"k_mesh": "3×3×3, through Γ", "spin": "It was started with a moment, and the array's moments are all parallel. An edge's level is the two spins' mean.", "outcome": "It gives no free carriers.", "moment_bohr_magnetons": {"cell": 1.0, "in_the_dopant's_sphere": 0.33, "in_its_neighbours'": 0.58}, "undoped_gap_eV": 2.964, "conduction_edge": {"note": "It isn't well defined, since the dopant spreads its weight over levels that lie well apart.", "split_in_the_minority_spin_between": [{"shift_eV": -0.472, "weight_percent": 56}, {"shift_eV": 0.469, "weight_percent": 43}]}, "valence_edge": {"shift_eV": -0.006, "weight_kept_percent": 97, "on_the_dopant_percent": 0.1, "minority_spin_over_majority_eV": 0.01}, "gap_between_the_cell's_filled_and_empty_bands_at_the_k_points_run_eV": 0.298, "conduction_band_at_the_level_that_one_electron_for_each_dopant_would_reach": {"slope_over_the_undoped_band's": 0.93, "with_only_the_seven_nearest_put_down_to_the_array": 0.92, "with_the_array's_own_slowing": 0.83, "weight_kept_percent": 83, "on_the_dopant_percent": 3.2, "mostly_in_its_shell": "s", "on_the_replaced_atom_when_undoped_percent": 0.9}, "impurity_bands_in_the_gap": [{"spin": "majority", "mean_eV": 2.17, "range_eV": [2.05, 2.2], "filled_percent": 100, "on_the_dopant_percent": 37, "on_its_neighbours_percent": 49, "can_hold_electrons": 1}, {"spin": "minority", "mean_eV": 2.73, "range_eV": [2.5, 2.79], "filled_percent": 0, "on_the_dopant_percent": 35, "on_its_neighbours_percent": 46, "can_hold_electrons": 1}], "dopant's_own_levels": [{"shell": "s", "lies": "in the gap", "spin": "majority", "mean_eV": 2.17, "range_eV": [2.05, 2.2], "filled_percent": 100, "on_the_dopant_percent": 37}, {"shell": "s", "lies": "in the gap", "spin": "minority", "mean_eV": 2.74, "range_eV": [2.5, 2.79], "filled_percent": 0, "on_the_dopant_percent": 35}], "energies_looked_at_eV": [-1.2, 6.5]}, "TASK, a meta-GGA made for band gaps": {"k_mesh": "3×3×3, through Γ", "spin": "It was started with a moment, and the array's moments are all parallel. An edge's level is the two spins' mean.", "outcome": "It gives no free carriers.", "moment_bohr_magnetons": {"cell": 1.0, "in_the_dopant's_sphere": 0.38, "in_its_neighbours'": 0.61}, "undoped_gap_eV": 4.06, "conduction_edge": {"note": "It isn't well defined, since the dopant spreads its weight over levels that lie well apart.", "split_in_the_minority_spin_between": [{"shift_eV": -1.048, "weight_percent": 27}, {"shift_eV": 0.266, "weight_percent": 72}]}, "valence_edge": {"shift_eV": -0.004, "weight_kept_percent": 96, "on_the_dopant_percent": 0.2, "split_in_the_minority_spin_between": [{"shift_eV": -0.169, "weight_percent": 8}, {"shift_eV": 0.014, "weight_percent": 90}], "minority_spin_over_majority_eV": 0.016}, "gap_between_the_cell's_filled_and_empty_bands_at_the_k_points_run_eV": 0.619, "conduction_band_at_the_level_that_one_electron_for_each_dopant_would_reach": {"slope_over_the_undoped_band's": 0.96, "with_only_the_seven_nearest_put_down_to_the_array": 0.95, "with_the_array's_own_slowing": 0.89, "weight_kept_percent": 89, "on_the_dopant_percent": 1.7, "mostly_in_its_shell": "s", "on_the_replaced_atom_when_undoped_percent": 0.9}, "impurity_bands_in_the_gap": [{"spin": "majority", "mean_eV": 2.38, "range_eV": [2.33, 2.4], "filled_percent": 100, "on_the_dopant_percent": 39, "on_its_neighbours_percent": 51, "can_hold_electrons": 1}, {"spin": "minority", "mean_eV": 3.11, "range_eV": [3.02, 3.13], "filled_percent": 0, "on_the_dopant_percent": 40, "on_its_neighbours_percent": 48, "can_hold_electrons": 1}], "dopant's_own_levels": [{"shell": "s", "lies": "in the gap", "spin": "majority", "mean_eV": 2.38, "range_eV": [2.33, 2.4], "filled_percent": 100, "on_the_dopant_percent": 39}, {"shell": "s", "lies": "in the gap", "spin": "minority", "mean_eV": 3.11, "range_eV": [3.02, 3.13], "filled_percent": 0, "on_the_dopant_percent": 40}], "energies_looked_at_eV": [-1.2, 7.6]}, "LAK, a meta-GGA made for gaps and bonding": {"k_mesh": "3×3×3, through Γ", "spin": "It was started with a moment, and the array's moments are all parallel. An edge's level is the two spins' mean.", "outcome": "It gives no free carriers.", "moment_bohr_magnetons": {"cell": 1.0, "in_the_dopant's_sphere": 0.36, "in_its_neighbours'": 0.6}, "undoped_gap_eV": 3.245, "conduction_edge": {"note": "It isn't well defined, since the dopant spreads its weight over levels that lie well apart.", "split_in_the_minority_spin_between": [{"shift_eV": -0.494, "weight_percent": 55}, {"shift_eV": 0.461, "weight_percent": 45}]}, "valence_edge": {"shift_eV": -0.006, "weight_kept_percent": 97, "on_the_dopant_percent": 0.1, "minority_spin_over_majority_eV": 0.013}, "gap_between_the_cell's_filled_and_empty_bands_at_the_k_points_run_eV": 0.579, "conduction_band_at_the_level_that_one_electron_for_each_dopant_would_reach": {"slope_over_the_undoped_band's": 0.94, "with_only_the_seven_nearest_put_down_to_the_array": 0.92, "with_the_array's_own_slowing": 0.84, "weight_kept_percent": 84, "on_the_dopant_percent": 3.0, "mostly_in_its_shell": "s", "on_the_replaced_atom_when_undoped_percent": 0.9}, "impurity_bands_in_the_gap": [{"spin": "majority", "mean_eV": 2.16, "range_eV": [2.06, 2.18], "filled_percent": 100, "on_the_dopant_percent": 38, "on_its_neighbours_percent": 50, "can_hold_electrons": 1}, {"spin": "minority", "mean_eV": 2.98, "range_eV": [2.76, 3.03], "filled_percent": 0, "on_the_dopant_percent": 36, "on_its_neighbours_percent": 45, "can_hold_electrons": 1}], "dopant's_own_levels": [{"shell": "s", "lies": "in the gap", "spin": "majority", "mean_eV": 2.16, "range_eV": [2.06, 2.18], "filled_percent": 100, "on_the_dopant_percent": 38}, {"shell": "s", "lies": "in the gap", "spin": "minority", "mean_eV": 2.98, "range_eV": [2.76, 3.03], "filled_percent": 0, "on_the_dopant_percent": 36}], "energies_looked_at_eV": [-1.2, 6.8]}, "no_result": {"HSE06": "It wasn't run in this cell."}, "agreement": "The methods agree on the number of free carriers."}, "run_times": ["PBEsol relaxation of a doped cell in VASP, 12 runs (60 atoms): 202 to 488 s each on 8 vCPUs (AMD EPYC).", "r²SCAN relaxation of a doped cell in VASP, 7 runs (60 to 150 atoms): 3,306 to 24,489 s each on 32 vCPUs (AMD EPYC, Intel Xeon).", "r²SCAN bands of the doped cell in VASP (150 atoms): 7,741 s on 32 vCPUs (AMD EPYC).", "r²SCAN bands of the undoped cell in VASP (150 atoms): 3,555 s on 32 vCPUs (AMD EPYC).", "TASK bands of the doped cell in VASP (150 atoms): 7,074 s on 32 vCPUs (AMD EPYC).", "TASK bands of the undoped cell in VASP (150 atoms): 3,076 s on 32 vCPUs (Intel Xeon).", "LAK bands of the doped cell in VASP (150 atoms): 5,843 s on 32 vCPUs (AMD EPYC).", "LAK bands of the undoped cell in VASP (150 atoms): 3,774 s on 32 vCPUs (AMD EPYC).", "r²SCAN stress of the doped cell in VASP (150 atoms): 8,690 s on 32 vCPUs (AMD EPYC).", "r²SCAN stress of the undoped cell in VASP (150 atoms): 4,655 s on 32 vCPUs (AMD EPYC)."]}